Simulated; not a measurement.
{"formula": "CsTi3Bi5", "space_group": "P6/mmm", "property": "the elastic constants, and the bulk, shear and Young's moduli", "method": {"name": "small strains, starting from the crystal as relaxed in rev-vdW-DF2", "program": "VASP 6.6.1", "run_in": "rev-vdW-DF2", "as_run": ["VASP strained the relaxed crystal, in rev-vdW-DF2."], "by_quantity": ["bulk modulus: rev-vdW-DF2, Hill's mean"], "in_general": "The cell is strained slightly along each independent direction, its atoms are relaxed, and the elastic constants are read from the stresses, in the ground state's own method and magnetic order. The moduli are Hill's means for a dense polycrystal at 0 K. They say how a perfect crystal gives at first, and nothing of when it yields or breaks. Our DFT code, VASP or ABINIT gives the forces and stresses, and our own scripts fit the constants to them. Outside our DFT code they also relax the atoms, and they correct VASP's stress for its cutoff."}, "notes": ["VASP strained the relaxed crystal, in rev-vdW-DF2."], "caution": "Some of these results are doubtful; see the notes after them.", "structure": {"cell": {"a": 5.789, "c": 9.424}, "sites": [["Cs", "1a", 0, 0, 0], ["Ti", "3g", 0.5, 0, 0.5], ["Bi", "1b", 0, 0, 0.5], ["Bi", "4h", "1/3", "2/3", 0.2408]], "relaxed_in": "rev-vdW-DF2", "starting_structure": "a calculated one from the Open Quantum Materials Database"}, "values": {"bulk_modulus_in_GPa": 29, "shear_modulus_in_GPa": 17, "Young's_modulus_in_GPa": 42}, "notes_on_the_results": {"notes": ["Elastic constants in GPa (atoms relaxed under strains of about 2%, x along a and y in the plane of a and b): C₁₁ = 85.7, C₁₂ = 36.4, C₁₃ = 14.2, C₃₃ = 24.0, C₄₄ = 12.2.", "A polycrystal, by Hill's mean: bulk modulus 29.2 GPa, shear modulus 16.8 GPa, Young's modulus 42.4 GPa, Poisson's ratio 0.26. The crystal is so anisotropic that the mean is only a rough guide, since Reuss's and Voigt's bounds put the bulk modulus between 22.3 and 36.1 GPa."]}, "run_times": {"this_calculation": ["The learned potential PET-OMat, finite-difference Hessian to precondition DFT's relaxation, 4 runs (9 atoms): 8 s each on 4 vCPUs (Intel Xeon), summing to 32 s.", "VASP, rev-vdW-DF2 relaxation in a fixed cell for the elastic constants, 4 runs (9 atoms, 600 k-points): from 12 min to 2.4 h (both of those: 3 steps) on 16 vCPUs (AMD EPYC), summing to 3.4 h.", "Together these used 55 vCPU-hours."]}}